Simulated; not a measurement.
{"formula": "KYO2", "space_group": "R-3m", "property": "elastic stiffness", "method": {"name": "r²SCAN, from the stresses under strains of about 1% with the atoms relaxed, at 0 K", "program": "dft", "known_error": "In our tests of r²SCAN on semiconductors and insulators without moments, the bulk modulus was typically 6% from the measured one (167 crystals), and the shear modulus 4%, mostly too high (57)."}, "notes": ["The constants are the independent ones, in Voigt's notation, with x along a and y in the plane of a and b.", "The first three moduli are a polycrystal's, as Hill's means of Reuss's and Voigt's bounds, and they give the sound speeds and the Debye temperature. The hydrostatic bulk modulus is a single crystal's, in the limit of zero pressure. The minimum conductivity is Cahill's estimate of what vibrations alone would carry in the same solid fully disordered, at high temperature, and isn't the crystal's.", "An elastically stable crystal can still have unstable vibrations.", "The remaining notes are on the crystal's structure and ground state.", "The gap in r²SCAN is typically 20 to 30% too narrow, by our tests."], "structure": {"cell": {"a": 3.456, "c": 18.581}, "sites": [["K", "3a", 0, 0, 0], ["Y", "3b", 0, 0, 0.5], ["O", "6c", 0, 0, 0.2288]], "relaxed_in": "r²SCAN", "starting_structure": "a calculated one from the Materials Project"}, "values": {"bulk_modulus_GPa": 89.0, "shear_modulus_GPa": 54.9, "young_modulus_GPa": 137, "poisson_ratio": 0.24, "elastically_stable": true, "elastic_constants_GPa": {"C11": 205, "C12": 57.0, "C13": 36.3, "C33": 147, "C44": 37.0, "C14": 4.4}, "density_g_per_cm3": 4.15, "hydrostatic_bulk_modulus_GPa": 87.3, "bulk_modulus_bounds_GPa": [87.3, 90.7], "shear_modulus_bounds_GPa": [51.6, 58.1], "universal_anisotropy_index": 0.66, "bulk_over_shear_modulus": 1.62, "young_moduli_along_x_y_z_GPa": [184, 184, 137], "linear_compressibilities_along_x_y_z_per_TPa": [3.08, 3.08, 5.29], "longitudinal_sound_speed_km_per_s": 6.25, "transverse_sound_speed_km_per_s": 3.64, "mean_sound_speed_km_per_s": 4.04, "debye_temperature_K": 477, "minimum_lattice_thermal_conductivity_W_per_m_K": 1.2}, "ground_state": {"method": "r²SCAN", "program": "dft", "energy_above_hull_meV_per_atom": 0, "magnetic_order": "none"}, "run_times": {"this_property": ["r²SCAN relaxation in a fixed cell for the elastic constants, 5 runs (4 atoms, 338 k-points): from 4 s (2 steps) to 12 s (3 steps) on 4 vCPUs, summing to 39 s."]}}